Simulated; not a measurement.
{"formula": "Sr2CuGe2O7", "space_group": "P-42_1m", "property": "effective masses", "method": {"name": "r²SCAN without spin–orbit coupling or phonons, as the bare bands' conductivity masses, averaged over each edge's carriers at 300 K", "program": "The DFT code and BoltzTraP2 26.3.1", "known_error": "We have no test on magnets or on bands as narrow as its electrons' and holes', whose masses depend strongly on the functional, and whose real carriers often hop as small polarons."}, "notes": ["A carrier's mass is the harmonic mean over directions.", "The distance to the next band is the least at one k-point, among the states within 0.1 eV of the edge.", "The moments are held in their order, which a real crystal may have lost at 300 K. Another order, even of nearly the same energy, can halve or double a heavy mass.", "Values are capped at 50 mₑ. A heavier mass is only rough, and the interpolation's noise can make it far too light.", "Coordinates of k are in the reciprocal axes of the conventional cell.", "The remaining notes are on the crystal's structure and ground state.", "r²SCAN can choose the wrong magnetic order, or give one to a crystal that really has none."], "caution": "Some of these results are doubtful; see the notes after them.", "structure": {"cell": {"a": 8.295, "c": 5.209}, "sites": [["Sr", "4e", 0.1652, 0.6652, 0.4906], ["Cu", "2a", 0, 0, 0], ["Ge", "4e", 0.3595, 0.8595, 0.033], ["O", "2c", 0, 0.5, 0.8281], ["O", "4e", 0.3656, 0.8656, 0.7025], ["O", "8f", 0.0852, 0.1809, 0.8131]], "relaxed_in": "r²SCAN", "starting_structure": "a calculated one from the Materials Project"}, "values": {"electron_mass_mₑ": "over 50", "electron_masses_by_direction_mₑ": {"in the ab plane": "over 50", "along c": "over 50"}, "electron_density_of_states_mass_mₑ": 25, "effective_density_of_conduction_states_at_300_K_per_cm3": 3.1e+21, "conduction_bottom_at": "near k = (0, 0, 0.14)", "distance_to_the_next_conduction_band_of_its_spin_eV": 1.51, "hole_mass_mₑ": 10, "hole_masses_by_direction_mₑ": {"in the ab plane": 7.3, "along c": "over 50"}, "hole_density_of_states_mass_mₑ": 14, "effective_density_of_valence_states_at_300_K_per_cm3": 1.4e+21, "valence_top_at": "Γ", "distance_to_the_next_valence_band_of_its_spin_eV": 0.0}, "ground_state": {"method": "r²SCAN", "program": "dft", "energy_above_hull_meV_per_atom": 49, "magnetic_order": "antiferromagnetic"}, "notes_on_the_results": {"notes": ["Electrons, whose edge lies at a point near k = (0, 0, 0.14): 220 mₑ in the ab plane and 130 along c, with a harmonic mean of 180. Their density-of-states mass, with all bands and valleys, is 24.9 mₑ. At the edge's own wavevector, the next band of its spin lies 1.94 eV higher. Among the states within 0.1 eV of the edge, that vertical distance falls to about 1.51 eV.", "The valence band comes within 0.02 eV of its top at a point near k = (0, 0, 0.14) too.", "Holes, whose edge lies at Γ: 7.29 mₑ in the ab plane and 86 along c, with a harmonic mean of 10.5. Their band comes within 0.02 eV of that edge at a point near k = (0, 0, 0.14), where the gap counts as direct. Their density-of-states mass, with all bands and valleys, is 14.4 mₑ. Two bands of one spin meet at the edge.", "HSE06 puts the conduction bottom at Γ, so the electrons' masses may differ from these.", "The gap of these bands, 1.17 eV, is well under HSE06's, 3.81, but HSE06 can overstate the gaps of such compounds, so either may be the nearer.", "The remaining notes are on the crystal's structure and ground state.", "Without a U, the gap in r²SCAN of a compound with moments on an open d shell can be several times too narrow."]}, "run_times": {"this_property": ["r²SCAN single point with band energies, 6 runs (24 atoms, 175 k-points, spin-polarised): from 28 s (bands at 2 k-points) to 2.2 min (bands at 320 k-points) on 16 vCPUs, summing to 8.6 min.", "BoltzTraP2, band interpolation and Boltzmann transport (24 atoms, 8 bands, 302 irreducible k-points): 5 s on 4 vCPUs (AMD EPYC).", "Together these used 2.3 vCPU-hours."]}}